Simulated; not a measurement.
{"formula": "AuAlTe2", "space_group": "P-1", "property": "refractive index and optical absorption", "method": {"name": "r²SCAN+rVV10 by independent particles, moved to HSE06's gap, without excitons, local fields, phonons or spin–orbit coupling", "program": "dft", "known_error": "In our tests on 54 crystals with direct gaps over 1.2 eV, it missed the refractive index measured below the gap by 3% on average, while Abbe numbers were about a quarter too high, and absorption near the edge was often only half the measured."}, "notes": ["Local fields would lower the index and the absorption most for light polarised perpendicular to its layers. In our tests on four layered semiconductors, that index less the one within the layers was 0.2 to 0.6 too high, so a large birefringence may be half the real one, and a small one many times too small or of the wrong sign. If p, d or f levels of Au and Te form a band edge, spin–orbit coupling mixes them, which can brighten a weak or forbidden transition, though not one that parity forbids, and can shrink the spread between polarisations.", "The onsets share the error of HSE06's gap. In our tests on 150 semiconductors to which it gave 1 to 4 eV, HSE06 missed the measured gap by 0.3 eV on average, and was up to about 1 eV too narrow in ionic ones.", "The remaining notes are on the crystal's structure and ground state.", "Without spin–orbit coupling, a narrow gap in r²SCAN+rVV10 of a compound of Sb, Te, Hg or Tl can be too wide as well as too narrow.", "With spin–orbit coupling a gap in r²SCAN+rVV10 is usually too narrow, so it needn't be nearer the real one than the gap without."], "caution": "Some of these results are doubtful; see the notes after them.", "structure": {"cell": {"a": 5.397, "b": 6.569, "c": 6.543, "alpha": 86.3, "beta": 88.56, "gamma": 89.97}, "sites": [["Au", "2i", 0.0019, 0.2695, 0.4997], ["Al", "2i", 0.5, 0.2484, 0.4999], ["Te", "2i", 0.2717, 0.0163, 0.2367], ["Te", "2i", 0.2868, 0.4828, 0.7766]], "relaxed_in": "r²SCAN+rVV10", "starting_structure": "a calculated one from the Alexandria database"}, "values": {"refractive_index_at_long_wavelengths": 3.06, "electronic_permittivity": 9.35, "refractive_index_at_589_nm": 3.72, "refractive_index_at_589_nm_by_polarisation": {"at 12° from a": 3.32, "at 10° from c": 3.66, "nearly perpendicular to the ac plane": 4.12}, "birefringence_at_long_wavelengths": 0.356, "birefringence_at_589_nm": 0.8, "abbe_number": null, "onset_of_direct_absorption_at_1_per_μm_eV": 2.06, "onset_above_band_gap_eV": 0.34, "onset_of_direct_absorption_at_10_per_μm_eV": 2.42, "direct_absorption_at_589_nm_per_μm": 2.1, "efficiency_of_an_ideal_solar_cell_0.5_μm_thick_by_direct_absorption_percent": 18.6}, "ground_state": {"method": "r²SCAN+rVV10", "program": "dft", "energy_above_hull_meV_per_atom": 68, "magnetic_order": "none"}, "notes_on_the_results": {"notes": ["Every transition is moved up by 0.53 eV, which makes the least direct gap 1.73 eV, as in HSE06. That is also its band gap, to within 0.02 eV.", "The transition across r²SCAN+rVV10's least direct gap, at Γ, is forbidden or nearly so: its Kane energy 2|p|²/m is under 0.01 eV. The first transition at that point whose mean Kane energy is 1 eV or more lies 0.32 eV higher.", "Direct absorption that is under 1 per μm, but can still matter in a thick piece, begins at the least direct gap of 1.73 eV.", "Some polarisation reaches 1 per μm at 2.04 eV, and at 2.21 eV all of them do, a spread of 0.17 eV. The first polarisation lies at 16° from b and the last nearly perpendicular to the bc plane, 87° apart.", "Up to 9 eV, the mean ε₂, smoothed by 0.1 eV, has peaks of 15 at 3.6 eV and 12 at 5.6 eV.", "Light of 589 nm lies above the direct gap, so the index there is the real part of a complex one, which we haven't tested and which can change fast with the wavelength. The mean index rises by 0.4642 from 656 to 486 nm, for an Abbe number of 5.9, which doesn't count, since the crystal absorbs at or near those wavelengths.", "Sunlight (AM1.5G) offers 21.9 mA/cm² above the band gap of 1.72 eV, of which a film 500 nm thick on a mirror, with no reflection at its front, absorbs 14.3. With only the radiative loss of a perfect absorber with that gap, a film's efficiency would be 18.6%.", "Spin–orbit coupling, which is left out, narrows the least direct gap by 0.18 eV, and may move the onsets by as much. The absorption at 589 nm could then be much stronger.", "The remaining notes are on the crystal's structure and ground state.", "Another structure of this formula, one from OQMD in space group Ibam, lies 61 meV per atom below the crystal."]}, "run_times": {"this_property": ["HSE06 single point with band energies (8 atoms, 64 k-points, bands at 4 k-points): 30 s on 16 vCPUs (Intel Xeon).", "r²SCAN+rVV10 single point with independent-particle optics (8 atoms, 80 k-points, 96 bands, k·p interpolation between the k-points): 85 s on 4 vCPUs (Intel Xeon).", "r²SCAN+rVV10 single point with independent-particle optics (8 atoms, 80 k-points, 1 k-point for the optics, 14 empty bands): 43 s on 4 vCPUs (Intel Xeon).", "Together these used 17 vCPU-minutes."]}}